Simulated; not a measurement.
{"formula": "Pd2Ag3", "space_group": "P2_1/m", "property": "optical response and colour of a metal", "method": {"name": "r²SCAN", "program": "dft", "known_error": "In our tests on 21 metals, its reflectance near 633 nm missed the measured one by 4 percentage points in the median, but by 19 to 28 in copper, TiN and AuAl₂, and in an earlier test by 38 in VN."}, "notes": ["The spectrum is that of independent particles, without local fields or spin–orbit coupling. The free electrons' damping isn't calculated, but taken as 0.1 eV. The transitions between bands are smeared by 0.1 eV, and their lifetimes, which would smooth peaks and dips, are left out.", "A reflectance is a flat surface's at normal incidence, and the colour is that of its mirror reflection in daylight. They and ε are means over polarisations. The film is free-standing and has that mean ε, and the sunlight is AM1.5G. The sphere is far smaller than the wavelength, and a value for a range is a mean over photon energy.", "r²SCAN puts the filled d bands of Ag too high, so any transitions from them begin too low, in a true metal by some tenths of an eV.", "The lowest plasmon is taken as the first energy at which ε₁ rises through zero with an ε₂ under 2, or under 5 if that zero is sharp."], "structure": {"cell": {"a": 7.009, "b": 2.789, "c": 9.107, "beta": 111.56}, "sites": [["Pd", "2e", 0.1043, 0.25, 0.1406], ["Pd", "2e", 0.31, 0.25, 0.4565], ["Ag", "2e", 0.0709, 0.25, 0.6583], ["Ag", "2e", 0.532, 0.25, 0.2622], ["Ag", "2e", 0.6909, 0.25, 0.0277]], "relaxed_in": "r²SCAN", "starting_structure": "a calculated one from the Alexandria database"}, "values": {"unscreened_plasma_energy_of_free_electrons_eV": 5.45, "least_unscreened_plasma_energy_over_polarisations_eV": 4.72, "polarisation_of_plasmon_and_onset": "in the direction in which the crystal conducts best", "lowest_plasmon_eV": null, "interband_onset_eV": null, "reflectance_percent": {"450 nm": 55, "550 nm": 60, "633 nm": 62, "650 nm": 62}, "permittivity_at_633_nm": {"ε1": -7.9, "ε2": 16}, "interband_ε2": {"0.5 eV": 63, "0.75 eV": 35, "1 eV": 26, "1.25 eV": 23, "1.5 eV": 19, "2 eV": 15, "3 eV": 8.9, "5 eV": 4.3}, "plasmonic_quality_−ε1/ε2_at_633_nm": 0.5, "colour_CIELAB": {"L*": 82, "a*": 0, "b*": 4, "C*": 4}, "sunlight_absorbed_by_an_opaque_piece_percent": 34, "daylight_through_a_10_nm_film_percent": 29, "width_of_hyperbolic_range_eV": 0.0, "absorption_of_a_small_sphere_in_water_um2_per_um3": {"400 to 700 nm": 22, "700 to 1350 nm": 5.4}, "mean_interband_ε2_from_800_to_2500_nm": 30}, "ground_state": {"method": "r²SCAN", "program": "dft", "energy_above_hull_meV_per_atom": 72, "magnetic_order": "none"}, "notes_on_the_results": {"notes": ["The free electrons' plasma energy is 5.45 eV (6.2 along b, 5.3 at 11° from a and 4.7 at 10° from c). The plasmon is given for light polarised in the direction in which the crystal conducts best. That polarisation's ε₁ first rises through zero at 7.03 eV, but with an ε₂ of 2.2 that is too damped to count as a plasmon. With such a loss a zero counts only if its width is under a fifth of its energy, and this one's width is 3.62 eV. That polarisation has no plasmon up to 24 eV.", "For light polarised in the direction in which the crystal conducts best, the ε₂ of the transitions between bands is already over 1 at 0.3 eV, the lowest energy that is looked at, so no onset is given.", "At 633 nm, depending on the polarisation, the reflectance runs from 57 to 64%, a contrast of 7 points.", "The absorption of a small sphere of it in water has no strong, clear peak between 0.5 and 5 eV, but rises to 100 μm² per μm³ by 5 eV. The sphere's plasmon needs ε₁ near −3.5 and a small ε₂.", "From 6.64 eV to 7.03 eV, ε₁ is negative for one polarisation and positive for another. But to count as hyperbolic it has to be larger in size than ε₂ in both, and no such range is 0.05 eV wide. Within that stretch it comes nearest at 6.86 eV, where ε is −0.19 + 2.4i along b and 0.17 + 2.3i at 14° from a.", "The remaining notes are on the crystal's structure and ground state.", "Another structure of this formula, one built by analogy with a form of Pd₂Cu₃, in space group P4/mmm, lies 33 meV per atom below the crystal."]}, "run_times": {"this_property": ["r²SCAN single point with independent-particle optics (10 atoms, 360 k-points, 180-point k-mesh for the optics, 167 bands, k·p interpolation between the k-points): 5.5 min on 4 vCPUs (Intel Xeon)."]}}